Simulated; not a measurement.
{"formula": "TbZnB5O10", "space_group": "P2_1/c", "property": "orbital make-up of the electronic states", "method": {"name": "r²SCAN, with Löwdin's projections of the states", "program": "our DFT code", "known_error": "In our tests on 61 crystals, our DFT code and VASP agreed within 0.05 eV on a centre and 1 point on a share nine times in ten, but another choice of orbitals often changes a share by 10 to 60% of itself, and typically moves a centre by 0.1 eV, or by 0.3 for an early metal's d and 0.7 for a metal's p."}, "notes": ["Our DFT code projects the states on free atoms' orbitals, made orthogonal by Löwdin's method, and our own script averages over energy, so counts and shares are approximate.", "A shell's centre is the mean energy of the middle 80% of its filled states, over all its element's atoms, and its marks are the means around their 10% and 90% points. Its count includes its share of the bonds, so a formally empty shell has one too.", "What a shell has below the lowest energy that is counted, as in the 2s bands of N, O and F, is left out, so its count can be short.", "In our tests against measurement (in arXiv:1505.05245 and arXiv:2007.11150), r²SCAN put the d states of Zn and Cd 1.6 to 3.2 eV too high.", "Energies are from the valence-band top, and states are counted down to −12 eV, or −17 for Zn 3d. A shell may have gaps between its marks, so its centre is a mean and needn't be a level. Weight in a distant band can pull a mark far out, and the centre too.", "The shares of the highest filled and the lowest empty state are means over any states that are degenerate with them. Those within 0.3 eV can differ, since a flatter band nearby can outweigh that state.", "The d shell of Tb is wide enough to take in part of the neighbours' states, so its weight in the filled states can be too high.", "The remaining notes are on the crystal's structure and ground state.", "Tb is calculated as trivalent, with its 4f electrons held in the core, so their moment and levels are left out. Its PAW file is pslibrary's, regenerated with an added f projector that was set by agreement with VASP.", "Tb's filled 4f level can really lie above the anions' bands, and narrow the gap greatly.", "The gap in r²SCAN is usually too narrow, unless a real 4f level lies inside it."], "caution": "Some of these results are doubtful; see the notes after them.", "values": {"filled_shells": {"Tb 5d": {"electrons_per_atom": 1.1, "centre_eV": -2.97, "lower_mark_eV": -6.2, "upper_mark_eV": -1.0}, "Zn 3d": {"electrons_per_atom": 10.0, "centre_eV": -3.91, "lower_mark_eV": -5.1, "upper_mark_eV": -2.0}, "B 2p": {"electrons_per_atom": 1.1, "centre_eV": -5.26, "lower_mark_eV": -7.5, "upper_mark_eV": -2.3}, "O 2p": {"electrons_per_atom": 4.9, "centre_eV": -3.1, "lower_mark_eV": -7.2, "upper_mark_eV": -0.5}}, "shares_within_0.3_eV_of_the_valence_band_top_percent": {"O 2p": 91, "Zn 3d": 5, "B 2p": 1, "Tb 5d": 1, "the rest": 2}, "shares_within_0.3_eV_of_the_conduction_band_bottom_percent": {"O 2p": 9, "B 2p": 9, "Tb 5d": 8, "the rest": 74}, "shares_of_the_highest_filled_state_percent": {"O 2p": 86, "Zn 3d": 11, "Tb 5d": 1, "B 2p": 1, "the rest": 2}, "shares_of_the_lowest_empty_state_percent": {"B 2p": 7, "O 2p": 7, "Tb 5d": 7, "the rest": 79}}, "structure": {"cell": {"a": 8.549, "b": 7.595, "c": 12.277, "beta": 130.44}, "sites": [["Tb", "4e", 0.0553, 0.1825, 0.2392], ["Zn", "4e", 0.4804, 0.59, 0.8736], ["B", "4e", 0.0861, 0.6748, 0.6048], ["B", "4e", 0.1512, 0.6019, 0.9926], ["B", "4e", 0.2788, 0.0313, 0.0562], ["B", "4e", 0.3384, 0.5746, 0.2561], ["B", "4e", 0.4774, 0.1881, 0.9122], ["O", "4e", 0.0246, 0.731, 0.9789], ["O", "4e", 0.0951, 0.107, 0.9193], ["O", "4e", 0.1159, 0.5545, 0.8734], ["O", "4e", 0.1895, 0.7045, 0.2275], ["O", "4e", 0.2343, 0.5293, 0.6499], ["O", "4e", 0.3074, 0.5331, 0.1243], ["O", "4e", 0.3125, 0.0915, 0.8026], ["O", "4e", 0.3276, 0.6261, 0.5095], ["O", "4e", 0.4229, 0.1514, 0.4297], ["O", "4e", 0.4557, 0.1488, 0.1373]], "relaxed_in": "r²SCAN", "starting_structure": "a measured one from the Crystallography Open Database"}, "ground_state": {"method": "r²SCAN", "program": "our DFT code", "energy_above_hull_meV_per_atom": 3, "magnetic_order_without_4f_moments": "none"}, "notes_on_the_results": {"notes": ["The rest of the states lies in shells that aren't named, such as most elements' outer s, or in no orbital, as between the atoms. At the conduction-band bottom it is so large that the named shells are a poor description. Most metals' empty p shells aren't projected on, so their neighbours' counts and shares take in part of that weight."]}, "run_times": {"this_property": ["Our DFT code, r²SCAN single point with density of states (68 atoms, 36 k-points, 336-point k-mesh for the density of states): 4.1 min on 16 vCPUs (AMD EPYC)."]}}